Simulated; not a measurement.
{"formula": "Cs4PaO4", "space_group": "C2/m", "property": "electric field gradients and quadrupole couplings", "method": {"name": "r²SCAN+rVV10", "program": "dft", "known_error": "In our tests on 74 crystals, 83 quadrupole couplings of various elements lay typically 10% from the measured ones, and within 25% four times in five, though small ones can be far off."}, "notes": ["The gradients are for atoms at rest. Vzz is the tensor's principal value of largest size. A coupling is the size of eQVzz/h, for the isotope's tabulated quadrupole moment Q (Stone, IAEA, INDC(NDS)-0833, 2021). A site's number counts its element's sites in the structure's order.", "Spin–orbit coupling is left out, which can move the gradients at and beside Pa. In our tests it moved some heavy elements' by next to nothing, and Bi's in Bi₂Se₃ by over half.", "The remaining notes are on the crystal's structure and ground state.", "Few compounds of Pa have been made, so a missing competing phase is likelier than usual."], "caution": "Some of these results are doubtful; see the notes after them.", "structure": {"cell": {"a": 13.621, "b": 3.704, "c": 12.296, "beta": 109.71}, "sites": [["Cs", "4i", 0.2201, 0, 0.8465], ["Cs", "4i", 0.4264, 0, 0.6888], ["Pa", "2a", 0, 0, 0], ["O", "4i", 0.1167, 0, 0.1571], ["O", "4i", 0.4255, 0, 0.0555]], "relaxed_in": "r²SCAN+rVV10", "starting_structure": "a guess, made by putting other elements into another crystal's structure, and relaxing or resizing it with learned potentials"}, "values": {"sites": {"Cs1": {"Vzz_1e21_V_per_m2": -13.6, "asymmetry": 0.58, "isotope": "133Cs", "quadrupole_coupling_size_MHz": 1.12, "highest_NQR_line_MHz": 0.232}, "Cs2": {"Vzz_1e21_V_per_m2": -17.5, "asymmetry": 0.29, "isotope": "133Cs", "quadrupole_coupling_size_MHz": 1.45, "highest_NQR_line_MHz": 0.309}, "Pa": {"Vzz_1e21_V_per_m2": null}, "O1": {"Vzz_1e21_V_per_m2": 1.49, "asymmetry": 0.25, "Vzz_axis": "at 90° to its shortest bond (to Pa)", "isotope": "17O", "quadrupole_coupling_size_MHz": 0.924, "highest_NQR_line_MHz": 0.274}, "O2": {"Vzz_1e21_V_per_m2": -1.46, "asymmetry": 0.23, "Vzz_axis": "at 89° to its shortest bond (to Pa)", "isotope": "17O", "quadrupole_coupling_size_MHz": 0.903, "highest_NQR_line_MHz": 0.268}}}, "ground_state": {"method": "r²SCAN+rVV10", "program": "dft", "energy_above_hull_meV_per_atom": 0, "magnetic_order": "none"}, "notes_on_the_results": {"notes": ["In 10²¹ V/m², Vzz comes out as +67.4 (asymmetry 0.21) at Pa. That isn't given as a value, since the f shell may be partly filled, and this calculation can't be relied on for which of its orbitals are filled.", "By Löwdin's projections, O1's p orbital along the axis of Vzz holds 1.58 electrons, and the two across it 1.59 each on average; O2's p orbital along the axis of Vzz holds 1.65 electrons, and the two across it 1.59 each on average. These counts move charge from anions to cations, so they compare only between sites with like neighbours, and to about 0.03 electron. In our tests an imbalance of under 0.2 electron followed the gradient poorly.", "At Cs1 and Cs2, a coarser mesh of k-points may change the gradient by up to a quarter, or by 0.04 × 10²¹ V/m² where it is small.", "The remaining notes are on the crystal's structure and ground state.", "r²SCAN puts the filled 5f levels of protactinium too high and the empty ones too low, which can close a gap. Such salts are usually insulators, so the real crystal may well have a gap."]}, "run_times": {"this_property": ["r²SCAN+rVV10 single point with electric field gradients, 2 runs (9 atoms): 33 s (756 k-points) and 56 s (1,440 k-points) on 16 vCPUs (Intel Xeon).", "r²SCAN+rVV10 single point (9 atoms, 400 k-points): 30 s on 16 vCPUs (Intel Xeon).", "Together these used 32 vCPU-minutes."]}}